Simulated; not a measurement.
{"formula": "Bi6Ti3TeO18", "space_group": "P1", "property": "Seebeck coefficient against doping and temperature", "of": {"carriers": "electrons"}, "method": {"name": "Boltzmann equation at a constant relaxation time, on r²SCAN's bands with spin–orbit coupling", "program": "The DFT code and BoltzTraP2 26.3.1", "known_error": "In our only tests with gaps over 1 eV in r²SCAN, on three oxides and TiCoSb, whose gaps reach 2.2 eV, it fell short of all 14 measured coefficients, typically by a third. Our checks add no k-points between the lines that a note describes, so a value can occasionally be off by several times what they show, above all where many bands cross near an edge, as in a supercell."}, "notes": ["Each mass is that of one parabolic band with as many electrons and the same conductivity or Seebeck coefficient.", "While one sign of carrier conducts, the coefficient depends on how the relaxation time changes with energy, and not on its length. The second set of values has scattering in proportion to the density of states, which in doped crystals missed measurements by more, nearly always falling short, and sometimes had the wrong sign.", "The highest power factor is sought among the dopings of 10¹⁷ to 10²¹ per cm³ that give the coefficient the carriers' own sign, and leave the Fermi level within 0.5 eV of the gap.", "Doping only moves the Fermi level in the static crystal's bands, which is crude at 10²¹ per cm³. Phonon drag and polarons are left out, and whether the crystal can be so doped or so heated isn't calculated."], "caution": "Some of these results are doubtful; see the notes after them.", "values": {"net_doping_per_cm3": [1e+18, 1e+19, 1e+20, 1e+21], "seebeck_coefficient_microvolt_per_K": {"300 K": [-560, -362, -173, -45], "600 K": [-641, -443, -248, -76], "900 K": [-684, -486, -289, -103]}, "seebeck_coefficient_with_scattering_by_density_of_states_microvolt_per_K": {"300 K": [-525, -327, -140, -14], "600 K": [-597, -399, -204, -30], "900 K": [-638, -440, -242, -54]}, "seebeck_coefficient_by_axis_microvolt_per_K": {"best conducting": {"300 K": [-558, -360, -173, -44], "600 K": [-640, -442, -247, -74], "900 K": [-683, -484, -287, -100]}, "second": {"300 K": [-562, -364, -174, -45], "600 K": [-642, -444, -249, -78], "900 K": [-686, -488, -291, -104]}, "third": {"300 K": [-586, -387, -172, -30], "600 K": [-626, -427, -228, -111], "900 K": [-697, -499, -306, -170]}}, "conductivity_over_relaxation_time_1e18_per_ohm_m_s": {"300 K": [0.024, 0.24, 2.4, 20], "600 K": [0.022, 0.22, 2.2, 17], "900 K": [0.019, 0.19, 1.8, 14]}, "conductivity_over_relaxation_time_by_axis_1e18_per_ohm_m_s": {"best conducting": {"300 K": [0.038, 0.38, 3.7, 30], "600 K": [0.034, 0.34, 3.3, 26], "900 K": [0.029, 0.28, 2.8, 21]}, "second": {"300 K": [0.034, 0.34, 3.4, 28], "600 K": [0.031, 0.31, 3.1, 25], "900 K": [0.027, 0.27, 2.6, 20]}, "third": {"300 K": [0.00067, 0.0068, 0.078, 0.32], "600 K": [0.00061, 0.0061, 0.059, 0.36], "900 K": [0.00051, 0.005, 0.049, 0.39]}}, "fermi_level_above_the_conduction_band_bottom_eV": {"300 K": [-0.11, -0.05, 0.03, 0.2], "600 K": [-0.27, -0.15, -0.02, 0.18], "900 K": [-0.45, -0.27, -0.09, 0.15]}, "conductivity_mass_in_electron_masses": {"300 K": [1.2, 1.2, 1.2, 1.4], "600 K": [1.3, 1.3, 1.3, 1.6], "900 K": [1.5, 1.5, 1.6, 2.0]}, "seebeck_mass_in_electron_masses": {"300 K": [1.7, 1.7, 1.6, 1.5], "600 K": [1.6, 1.6, 1.5, 1.3], "900 K": [1.5, 1.5, 1.4, 1.2]}, "highest_power_factor_over_relaxation_time_1e10_W_per_m_K2_s": {"300 K": 7.3, "600 K": 16, "900 K": 20}, "doping_at_that_power_factor_per_cm3": {"300 K": 1e+20, "600 K": 3e+20, "900 K": 4e+20}, "seebeck_coefficient_at_that_power_factor_microvolt_per_K": {"300 K": -148, "600 K": -162, "900 K": -181}, "gap_of_these_bands_eV": 2.83}, "structure": {"cell": {"a": 5.355, "b": 5.39, "c": 13.001, "alpha": 90.06, "beta": 101.88, "gamma": 90.17}, "sites": [["Bi", "1a", 0, 0, 0], ["Bi", "1a", 0.069, 0.4882, 0.2043], ["Bi", "1a", 0.2771, 0.4822, 0.6084], ["Bi", "1a", 0.4698, 0.5054, 0.0008], ["Bi", "1a", 0.6044, -0.0001, 0.2019], ["Bi", "1a", 0.7654, 0.0079, 0.6141], ["Ti", "1a", 0.1909, 0.0474, 0.4177], ["Ti", "1a", 0.3586, 0.0377, 0.7761], ["Ti", "1a", 0.8703, 0.5439, 0.7802], ["Te", "1a", 0.6909, 0.5577, 0.4242], ["O", "1a", 0.0495, 0.0741, 0.2794], ["O", "1a", 0.0679, 0.281, 0.7287], ["O", "1a", 0.1135, 0.7778, 0.7322], ["O", "1a", 0.2752, 0.2644, 0.098], ["O", "1a", 0.287, 0.7645, 0.0971], ["O", "1a", 0.3372, 0.0809, 0.5824], ["O", "1a", 0.3895, 0.3635, 0.4119], ["O", "1a", 0.3886, 0.0427, 0.9122], ["O", "1a", 0.4837, 0.8557, 0.4077], ["O", "1a", 0.5686, 0.3401, 0.7514], ["O", "1a", 0.6441, 0.84, 0.7543], ["O", "1a", 0.6802, 0.5479, 0.2782], ["O", "1a", 0.6973, 0.5858, 0.5755], ["O", "1a", 0.7744, 0.2676, 0.0978], ["O", "1a", 0.7858, 0.7655, 0.0991], ["O", "1a", 0.9228, 0.287, 0.4628], ["O", "1a", 0.9734, 0.5407, 0.9157], ["O", "1a", 0.9861, 0.7785, 0.452]], "relaxed_in": "r²SCAN", "starting_structure": "a guess, made by putting other elements into another crystal's structure, and relaxing or resizing it with learned potentials"}, "ground_state": {"method": "r²SCAN", "program": "dft", "energy_above_hull_meV_per_atom": 0, "magnetic_order": "none"}, "notes_on_the_results": {"notes": ["The bands have a gap of 2.83 eV, against a gap of 2.87 eV without spin–orbit coupling.", "The sums count the calculated bands' states within 1.2 eV of the band edges, with BoltzTraP2's limit on the Fermi function's argument (fd._FD_XMAX) set to 60. For the second set, our script finds the mean squared velocity at each energy in bins of 0.005 meV, on up to eight randomly shifted k-meshes.", "BoltzTraP2 interpolated the bands from 1,499 k-points that symmetry leaves distinct, and misses further points near the edges by about 1 meV. The crystal's lattice planes lie up to 12.7 Å apart, so each k-point near a band edge was put on a line of 16 across the zone, at right angles to those planes. As a check, the sums were repeated with lines of half as many, and with a Fourier series that is smoother from one line to the next, each time with other random shifts. That changes the given tables of Seebeck coefficients and conductivities by 5% or less, with a coefficient's size taken as at least 86 μV/K and at most 500.", "The values without an axis are for grains of all orientations side by side. In so low a symmetry the axes are the conductivity's principal ones, which are found anew at each doping and temperature. It can conduct under 5% as well along the third as it does at best, so the coefficient there is of little use.", "The remaining notes are on the crystal's structure and ground state.", "Without spin–orbit coupling, a wide gap in r²SCAN of an oxide of Bi is typically within about 10% of the measured edge of absorption."]}, "run_times": {"this_property": ["r²SCAN+SOC single point with band energies, 4 runs (28 atoms, 30 k-points): from 2.7 min (bands at 58 k-points) to 5.9 min (bands at 134 k-points) on 16 vCPUs (Intel Xeon), summing to 16 min.", "r²SCAN+SOC single point with band energies, 8 runs (28 atoms, 30 k-points): from 5.0 min (bands at 146 k-points) to 9.9 min (bands at 145 k-points) on 16 vCPUs (Intel Xeon), summing to 62 min.", "BoltzTraP2, band interpolation and Boltzmann transport, 3 runs (28 atoms, 46 bands): from 38 s (751 irreducible k-points) to 78 s (1,499 irreducible k-points) on 4 vCPUs (AMD EPYC), summing to 3.1 min.", "Together these used 21 vCPU-hours."]}}